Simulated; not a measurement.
{"formula": "Tl3SbS4", "space_group": "P-1", "property": "Mössbauer parameters", "of": {"nucleus": "121Sb"}, "method": {"name": "r²SCAN+rVV10", "program": "dft", "known_error": "In our tests its isomer shifts missed 16 measured ones by 0.5 mm/s on average, and its quadrupole couplings missed 83 measured ones of various elements, three of them Sb's, by 10% in the median."}, "notes": ["The parameters are for atoms at rest. Velocities are for the γ ray of 37.13 keV. The coupling is eQVzz, for the ground level's tabulated quadrupole moment Q of −543 mb (Stone, IAEA, INDC(NDS)-0833, 2021).", "The isomer shift is against InSb, from the density at the nucleus by a straight line that is fitted to the measured shifts of 16 sites. In our tests that line put InSb itself at +0.47 mm/s, and not at zero. How well it ranks similar crystals hasn't been tested.", "Spin–orbit coupling is left out, which can move the gradients at and beside Tl and Sb. In our tests it moved some heavy elements' by next to nothing, and Bi's in Bi₂Se₃ by over half.", "The remaining notes are on the crystal's structure and ground state.", "A measured crystal that otherwise matches it is reported with a distortion to a lower symmetry, which the calculated one lacks.", "The gap in r²SCAN+rVV10 is typically 20 to 30% too narrow, by our tests."], "values": {"sites": {"Sb": {"isomer_shift_mm_per_s": 2.48, "quadrupole_coupling_mm_per_s": -1.58, "Vzz_1e21_V_per_m2": 3.6, "asymmetry": 0.2, "Vzz_axis": "towards a neighbouring S"}}}, "structure": {"cell": {"a": 6.261, "b": 6.353, "c": 11.623, "alpha": 94.55, "beta": 98.6, "gamma": 103.88}, "sites": [["Tl", "2i", 0.0409, 0.0566, 0.2875], ["Tl", "2i", 0.2281, 0.7766, 0.006], ["Tl", "2i", 0.291, 0.7611, 0.4867], ["Sb", "2i", 0.442, 0.4784, 0.7567], ["S", "2i", 0.1866, 0.5456, 0.2289], ["S", "2i", 0.2444, 0.3135, 0.5683], ["S", "2i", 0.2816, 0.2978, 0.9037], ["S", "2i", 0.4433, 0.8485, 0.7732]], "relaxed_in": "r²SCAN+rVV10", "starting_structure": "a measured one from the Crystallography Open Database"}, "ground_state": {"method": "r²SCAN+rVV10", "program": "dft", "energy_above_hull_meV_per_atom": 0, "magnetic_order": "none"}, "notes_on_the_results": {"notes": ["By Löwdin's projections, Sb's valence shell holds 1.34 s and 2.46 p electrons, of which the p orbital along the axis of Vzz holds 0.81 electrons, and the two across it 0.83 each on average. These counts move charge from anions to cations, so they compare only between sites with like neighbours, and to about 0.03 electron. In our tests an imbalance of under 0.2 electron followed the gradient poorly. In a few test crystals an s electron was worth about −19 mm/s of shift, and a p electron +1.", "The remaining notes are on the crystal's structure and ground state.", "The crystal's relaxation began in space group P1 with 16 atoms in the primitive cell, and ended within 0.03 Å of the higher symmetry of space group P-1."]}, "run_times": {"this_property": ["r²SCAN+rVV10 single point with electric field gradients (16 atoms, 100 k-points): 24 s on 16 vCPUs (AMD EPYC).", "r²SCAN+rVV10 single point (16 atoms, 100 k-points): 32 s on 16 vCPUs (AMD EPYC).", "Together these used 15 vCPU-minutes."]}}